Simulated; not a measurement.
{"formula": "Cu3NbS4", "space_group": "P-43m", "property": "electronic permittivity and Born charges", "method": {"name": "HSE06 perturbation theory, with the ions held, on the structure from r²SCAN", "program": "dft", "known_error": "In our tests of HSE06 on 19 crystals without moments, the electronic permittivity was typically 2% from the measured one, and at worst 35% too low."}, "notes": ["The indices and the reflectance, at normal incidence, hold well below the gap and above the vibrations, and the polarisability is by Clausius and Mossotti's relation.", "Tensors have x along a and y in the plane of a and b, and a Born tensor is that of the atom at its site's listed position, with a row for each direction of the field.", "The structure's stability wasn't tested in HSE06.", "The remaining notes are on the crystal's structure and ground state.", "r²SCAN puts Cu's and Ag's filled d levels too high, so such a compound's gap is typically 0.6 to 1.1 eV too narrow, and can close."], "values": {"electronic_permittivity": 5.49, "refractive_index": 2.34, "principal_refractive_indices": [2.342, 2.342, 2.342], "birefringence": 0.0, "reflectance_below_the_gap": 0.161, "electronic_polarisability_Å3_per_formula_unit": 23.6, "electronic_permittivity_tensor": [[5.49, 0, 0], [0, 5.49, 0], [0, 0, 5.49]], "born_charges_e": [{"site": "Cu", "mean": 0.24, "tensor": [[-0.02, 0, 0], [0, 0.38, 0], [0, 0, 0.38]]}, {"site": "Nb", "mean": 2.41}, {"site": "S", "mean": -0.79, "tensor": [[-0.79, -0.47, -0.47], [-0.47, -0.79, -0.47], [-0.47, -0.47, -0.79]]}]}, "structure": {"cell": {"a": 5.485}, "sites": [["Cu", "3c", 0, 0.5, 0.5], ["Nb", "1b", 0.5, 0.5, 0.5], ["S", "4e", 0.2568, 0.2568, 0.2568]], "relaxed_in": "r²SCAN", "starting_structure": "a measured one from the Crystallography Open Database"}, "ground_state": {"method": "r²SCAN", "program": "dft", "energy_above_hull_meV_per_atom": 0, "magnetic_order": "none"}, "run_times": {"this_property": ["HSE06 single point (8 atoms, 32 k-points): 11 s on 16 vCPUs (AMD EPYC).", "HSE06 DFPT permittivity and Born charges with their ground state (8 atoms, 32 k-points, 32-point k-mesh for the field's response in a reduced basis, 3×3×3 k-mesh for the exact exchange in that response): 8.3 min on 16 vCPUs (Intel Xeon).", "Together these used 2.3 vCPU-hours."]}}